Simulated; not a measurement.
{"film": "amorphous Ga–Zn oxide (Ga:Zn = 1:2)", "defect": "one H in an oxygen vacancy", "method": "Plane-wave PAW DFT in VASP 6.6.1, with the potentials In_d, Ga_d_GW, Zn, O and H, at 450 eV, in a periodic amorphous cell of about 72 metal atoms, made self-consistent at the one k-point (¼, ¼, ¼). Each run begins with a rough one in PBEsol, which in a charged cell gives a BRMIX warning, as it starts from neutral atoms. Every run is a single point at a structure that r²SCAN relaxed in our DFT code, in a cell that a learned potential had quenched. A defect's structure is a minimum from a search about one site. It needn't be the lowest there, nor its charge the stable one. The cell has one defect for about 100 O, and a uniform background cancels any charge. Its O are matched to the perfect film's by the least movement, which also names any vacant site, and a distance from the defect is from the nearest of that site and its H. r²SCAN and LAK are meta-GGAs, and HSE06 is a screened hybrid. A hyperfine coupling, as ESR or ENDOR sees it, is between the cell's one unpaired electron and a nucleus, with the atoms at rest, scalar relativity and no spin–orbit coupling. It has an isotropic (Fermi contact) part and a dipolar one, and its principal values include both. The core's polarisation is included for O, and left out for the metals. The nuclear g-factors are 5.586 for ¹H, −0.758 for ¹⁷O, 1.231 for ¹¹⁵In, 1.344 for ⁶⁹Ga and 0.350 for ⁶⁷Zn, from PySCF's table. An atom's spin is that within its own sphere, so the atoms' spins add up to less than one, and H's small sphere holds only about 37% of a neutral H atom's. The spread is the share of the atoms over which the spin lies, by the participation ratio of their spins' sizes. The pattern's standard deviation is that in field of all the ESR lines together, resolved splittings included, from the couplings of all the cell's In, Ga and H, taken as those isotopes, over all directions, at a g of 2 and in a much greater field. It isn't one line's width, and where one nucleus gives most of it, ESR may see separate lines. In, Ga and Zn count as bonded to O within 2.65, 2.35 and 2.5 Å, and to H within 2.45, 2.2 and 2.25, and H to O within 1.3.", "film's_making": "The film is modelled by 7 cubic, periodic and stoichiometric cells of 156 atoms, with no surface and no hydrogen of their own. A learned potential cooled each from a melt, at 30 K/ps from 1,900 to 700 K, at no pressure. Most compositions were cooled more slowly, but those like this one then tend to crystallise. 1 more of this film's cells was dropped for beginning to crystallise. r²SCAN relaxed the cells to zero pressure, though a cube keeps a shear stress of about 1 GPa, and aged them: it put a vacancy (neutral, and +2) or a proton at each O, or a hydride beside each metal atom, relaxed, undid that and relaxed again, and kept any form that was over 0.04 eV lower with no O–O or metal–metal bond. A wider search can still find lower ones. A sputtered or ALD film isn't made so, and its structure may differ.", "known_errors": "Such a form is almost never the stable one, and many sites have none. Of about 2,100, 99% lay over the mean of the two neighbouring charges in HSE06, and a neutral H atom by 1.7 to 3.2 eV. In eight small radicals in r²SCAN, each element's largest principal values were on average within 3% of those of PySCF with all electrons. In another, whose spin lies in a p orbital of O, r²SCAN's isotropic part there was 50% too large, and HSE06's 4%. At a Zn with spin in its d shell, the core's term that is left out can exceed the isotropic coupling. In six defects' cells in r²SCAN, four k-points moved the largest isotropic coupling by at most 3%, though in three the gap closed, so a larger cell, which wasn't tried, might not hold the electron so. LAK's and HSE06's values are at r²SCAN's structure, and would differ at their own. No second code has repeated a film.", "lab_check": "Against the largest principal values at ten nuclei, of interstitial Zn in ZnSe, H in CaF₂, muonium in MgO and the radicals ZnH, GaO and InO, HSE06's median miss was 5%, with eight within 30%, which passes our bars of 15% and three quarters. r²SCAN's was 5%, and LAK's 6%. But the only Ga and In among them, in GaO and InO, were 46 and 68% too small in HSE06, 30 and 44% in r²SCAN, and 10 and 12% in LAK. We found no measured coupling of a vacancy, or in a film.", "series": "Hyperfine couplings: single H atoms in oxygen vacancies in amorphous Ga–Zn oxide (Ga:Zn = 1:2)", "cell": {"name": "cell 1, site 154", "atoms_with_no_defect": "Ga24 Zn48 O84", "side_Å": 12.56, "film's_density_g/cm³": 5.14}, "charge": "0", "hydrogen_is": "H on metal", "metals_about_the_vacant_site_in_the_perfect_film": "Ga2Zn", "about_this_form": ["A wider search in r²SCAN has since found a lower form at this site and charge."], "electrons": "one more than O²⁻, OH⁻, H⁻ and H₂ need", "spin's_spread": {"r²SCAN": 0.051, "LAK": 0.051, "HSE06": 0.045}, "atom_with_the_most_spin_in_its_sphere": {"r²SCAN": "Ga 14", "LAK": "Ga 14", "HSE06": "Ga 14"}, "nuclei,_which_are_any_H_and_the_atoms_with_the_most_spin_or_contact_density": [{"nucleus": "¹H of atom 155", "neighbours_(and_how_many_O_each_metal_has)": "Ga at 1.69 Å (3 O), Zn at 1.71 Å (3 O); nearest O at 2.73 and 2.81 Å", "spin_in_s,_p_and_d": {"r²SCAN": "0.001 0.000 0.000", "LAK": "0.000 0.000 0.000", "HSE06": "0.000 0.000 0.000"}, "isotropic_coupling_MHz": {"r²SCAN": 2.1, "LAK": 1.8, "HSE06": 1.7}, "principal_values_MHz": {"r²SCAN": [1.3, 1.7, 3.5], "LAK": [0.9, 1.4, 3.2], "HSE06": [0.8, 1.2, 3.1]}}, {"nucleus": "⁶⁹Ga of atom 14", "neighbours": "O at 1.81, 1.81 and 1.92 Å; nearest metal Zn at 2.55 Å", "from_the_defect_Å": 3.02, "in_the_perfect_film": "O at 1.80, 1.86, 1.87 and 1.91 Å; nearest metal Zn at 2.82 Å", "moved_from_there_Å": 1.14, "spin_in_s,_p_and_d": {"r²SCAN": "0.056 0.097 0.019", "LAK": "0.060 0.101 0.018", "HSE06": "0.064 0.106 0.020"}, "isotropic_coupling_MHz": {"r²SCAN": 1049, "LAK": 1093, "HSE06": 1173}, "principal_values_MHz": {"r²SCAN": [977, 986, 1184], "LAK": [1017, 1024, 1238], "HSE06": [1097, 1104, 1319]}}, {"nucleus": "⁶⁷Zn of atom 55", "neighbours": "O at 1.89, 1.95 and 1.97 Å; nearest metal Ga at 2.55 Å", "from_the_defect_Å": 5.38, "in_the_perfect_film": "O at 1.87, 1.97, 2.00 and 2.05 Å; nearest metal Ga at 2.65 Å", "moved_from_there_Å": 0.65, "spin_in_s,_p_and_d": {"r²SCAN": "0.043 0.063 0.017", "LAK": "0.046 0.067 0.013", "HSE06": "0.046 0.065 0.015"}, "isotropic_coupling_MHz": {"r²SCAN": 189, "LAK": 191, "HSE06": 195}, "principal_values_MHz": {"r²SCAN": [174, 177, 214], "LAK": [176, 179, 218], "HSE06": [181, 184, 222]}}, {"nucleus": "¹⁷O of atom 89", "neighbours_(and_how_many_O_each_metal_has)": "Ga at 1.81 Å (3 O), Zn at 1.99 Å (5 O), Zn at 2.03 Å (3 O), Zn at 2.11 Å (4 O)", "from_the_defect_Å": 2.68, "in_the_perfect_film": "Ga at 1.87 Å (4 O), Zn at 1.97 Å (4 O), Zn at 2.00 Å (4 O), Zn at 2.17 Å (4 O)", "moved_from_there_Å": 0.74, "spin_in_s,_p_and_d": {"r²SCAN": "0.004 0.074 0.000", "LAK": "0.004 0.076 0.000", "HSE06": "0.004 0.071 0.000"}, "isotropic_coupling_MHz": {"r²SCAN": -33.8, "LAK": -37.6, "HSE06": -33.8}, "principal_values_MHz": {"r²SCAN": [-18.7, -18.8, -64.0], "LAK": [-22.9, -23.3, -66.4], "HSE06": [-19.3, -19.4, -62.8]}}, {"nucleus": "¹⁷O of atom 127", "neighbours_(and_how_many_O_each_metal_has)": "Ga at 1.81 Å (3 O), Ga at 1.86 Å (4 O), Zn at 2.18 Å (5 O)", "from_the_defect_Å": 3.13, "in_the_perfect_film": "Ga at 1.80 Å (4 O), Ga at 1.83 Å (4 O), Zn at 2.30 Å (5 O)", "moved_from_there_Å": 0.17, "spin_in_s,_p_and_d": {"r²SCAN": "0.002 0.066 0.000", "LAK": "0.003 0.067 0.000", "HSE06": "0.003 0.066 0.000"}, "isotropic_coupling_MHz": {"r²SCAN": -20.4, "HSE06": -19.4}, "principal_values_MHz": {"r²SCAN": [-6.7, -7.0, -47.6], "LAK": [-10.2, -10.3, -48.7], "HSE06": [-5.4, -6.0, -46.8]}}, {"nucleus": "⁶⁷Zn of atom 51", "neighbours": "O at 1.89, 1.92, 2.10, 2.23 and 2.31 Å; nearest metal Ga at 2.78 Å", "from_the_defect_Å": 6.88, "in_the_perfect_film": "O at 1.88, 1.88, 2.07, 2.20 and 2.42 Å; nearest metal Ga at 2.74 Å", "moved_from_there_Å": 0.14, "spin_in_s,_p_and_d": {"r²SCAN": "-0.002 -0.001 0.001", "LAK": "-0.002 -0.001 0.001", "HSE06": "-0.002 -0.001 0.001"}, "isotropic_coupling_MHz": {"r²SCAN": -6.8, "LAK": -7.1, "HSE06": -6.5}, "principal_values_MHz": {"r²SCAN": [-6.5, -6.8, -7.1], "LAK": [-6.8, -7.1, -7.3], "HSE06": [-6.3, -6.6, -6.7]}}, {"nucleus": "⁶⁷Zn of atom 70", "neighbours": "O at 1.85, 1.94, 1.96 and 2.06 Å; nearest metal Zn at 2.75 Å", "from_the_defect_Å": 4.87, "in_the_perfect_film": "O at 1.88, 1.95, 1.99 and 2.01 Å; nearest metal Zn at 2.77 Å", "moved_from_there_Å": 0.14, "spin_in_s,_p_and_d": {"r²SCAN": "-0.001 -0.001 0.003", "LAK": "-0.002 -0.002 0.003", "HSE06": "-0.001 -0.001 0.002"}, "isotropic_coupling_MHz": {"r²SCAN": -6.3, "LAK": -6.6, "HSE06": -5.8}, "principal_values_MHz": {"r²SCAN": [-5.7, -6.2, -6.9], "LAK": [-6.0, -6.6, -7.2], "HSE06": [-5.3, -5.9, -6.3]}}], "ESR_pattern's_standard_deviation_mT": {"whole": {"r²SCAN": 42.1, "LAK": 43.9, "HSE06": 47.0}, "without_the_nucleus_that_adds_most": {"r²SCAN": 1.0, "LAK": 1.1, "HSE06": 1.0}}, "run_times": ["r²SCAN single point with spin, and hyperfine couplings, in VASP (156 atoms): 1,139 s on 16 vCPUs (Intel Xeon).", "LAK single point with spin, and hyperfine couplings, in VASP (156 atoms): 1,538 s on 16 vCPUs (AMD EPYC).", "HSE06 single point with spin, and hyperfine couplings, in VASP (156 atoms): 3,621 s on 32 vCPUs (AMD EPYC)."]}